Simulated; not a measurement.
{"formula": "MgMo2O5", "space_group": "Cmcm", "property": "surface energy and band edges", "of": {"face": "(1 0 0)", "termination": "MgMo2O5, with MgMo2O5 at 1.91 Å beneath it as cut"}, "method": {"name": "r²SCAN+U (U = 2.7 eV on Mo) on a slab", "program": "dft", "known_error": "Magnets with a gap are untested, and on ten faces of other crystals ionisation energies were on average 0.8 eV too low in r²SCAN and 0.4 eV off in HSE06, and up to 1.7 and 1.1 too low. No slab in those tests had a U."}, "notes": ["The slab was started in the crystal's magnetic order, and no other was tried at the face.", "The band edges are the crystal's own, and leave out the face's states in the gap.", "The moments are sizes, for each element's outermost atoms, however deep those lie. Each is within a sphere whose radius is about 0.4 of its atom's shortest bond, so a change in that bond at the face changes the value by that alone.", "The cut breaks 7.6 Mo–O (1.99 Å) and 3.8 Mg–O (2.08 Å) bonds per nm², for the two new faces together.", "The slab is bare and stoichiometric. A learned potential (PET-OMat) chose its cut and starting positions, from which r²SCAN+U relaxed it, with its middle held. A reconstruction may have been missed.", "The remaining notes are on the crystal's structure and ground state.", "The gap in r²SCAN+U may be too narrow, but a U on Mo or W can also open a gap in a crystal that is really a metal.", "r²SCAN+U can choose the wrong magnetic order, or give one to a crystal that really has none."], "caution": "Some of these results are doubtful; see the notes after them.", "values": {"surface_energy_J_per_m2": 0.89, "ionisation_energy_eV": 4.69, "electron_affinity_eV": 3.01, "gap_at_face_eV": 1.38, "empty_surface_states_below_conduction_bottom_eV": 0.3, "tensile_surface_stress_averaged_over_directions_N_per_m": 1.6, "outer_atoms_move_out_from_slab_middle_A": {"O": {"least": -0.14, "greatest": 0.24}, "Mg": -0.18, "Mo": -0.04}, "moment_within_spheres_of_topmost_atoms_μB": {"Mo": 0.98}, "their_moment_within_spheres_in_the_crystal_μB": {"Mo": 1.01}}, "structure": {"cell": {"a": 3.812, "b": 10.216, "c": 10.335}, "sites": [["Mg", "4c", 0, 0.1883, 0.25], ["Mo", "8f", 0, 0.1332, 0.5689], ["O", "4c", 0, 0.7693, 0.25], ["O", "8f", 0, 0.0448, 0.1152], ["O", "8f", 0, 0.3113, 0.0607]], "relaxed_in": "r²SCAN+U (U = 2.7 eV on Mo)", "starting_structure": "a calculated one from the Alexandria database", "slab": {"atoms": 288, "thickness_A": 17.2, "surface_cell": {"a": 10.34, "b": 20.43, "gamma": 90.0}}}, "ground_state": {"method": "r²SCAN+U", "program": "dft", "energy_above_hull_meV_per_atom": 95, "magnetic_order": "antiferromagnetic"}, "notes_on_the_results": {"notes": ["A calculation of the band edges in HSE06 failed.", "In the slab's middle, the orbitals that have a U started from the crystal's own filling. Near its faces they went on from a thinner slab's, which had started from that too. The free atoms were slightly shaken. Some or all of the outer Mo ions ended in another filling than the crystal's. The outer ions' other fillings weren't searched, and one may lie lower.", "Another cut of this face gives 0.9 J/m².", "The remaining notes are on the crystal's structure and ground state.", "A U works against bonds between atoms of Mo or W, and favours moments in their place. In this crystal, atoms of Mo or W have moments, and their polyhedra share edges or faces. Not all such neighbours really bond. But if these do, their moments, their couplings and the gap may be false, and a form with shorter bonds may be more stable. An oxide may also seem much more stable than it is: of 36 with such moments, the U lowered the energy above the hull in 28, and by over 100 meV per atom in 11."]}, "run_times": {"this_property": ["The learned potential PET-OMat, first guess at the structure, which DFT may not use (32 atoms): 11 s on 4 vCPUs (AMD EPYC).", "The learned potential PET-OMat, screening and relaxations of candidate slabs, 5 runs: from 9 s (at most 96 atoms) to 12 min (at most 200 atoms, 7 faces) on 16 vCPUs (AMD EPYC), summing to 24 min.", "r²SCAN+U relaxation in a fixed cell, 11 runs (spin-polarised): from 40 s (32 atoms, 26 k-points, 6 steps) to 17 min (288 atoms, 2 k-points, cell with vacuum, 7 steps) on 16 vCPUs (AMD EPYC), summing to 69 min.", "r²SCAN+U single point, 15 runs (spin-polarised): from 15 s (32 atoms, 36 k-points) to 6.0 min (288 atoms, 2 k-points, cell with vacuum) on 16 vCPUs (AMD EPYC), summing to 27 min.", "r²SCAN+U single point with band energies, 5 runs (spin-polarised): from 11 s (32 atoms, 24 k-points, bands at 1 k-point) to 25 min (288 atoms, 2 k-points, bands at 10 k-points, cell with vacuum) on 16 vCPUs (AMD EPYC), summing to 56 min.", "HSE06 single point with band energies, 2 runs (32 atoms, 24 k-points, bands at 3 k-points, spin-polarised): 63 s to 1.8 min each on 16 vCPUs (AMD EPYC).", "PBEsol+U single point, 2 runs (32 atoms, 6 k-points, spin-polarised): 10 to 12 s each on 4 vCPUs (AMD EPYC).", "PBEsol+U search for the lowest filling of the orbitals (32 atoms, 6 k-points, spin-polarised, light settings): 66 s on 4 vCPUs (AMD EPYC).", "HSE06 single point, unfinished (64 atoms, 6 k-points, spin-polarised, cell with vacuum): 10 h on 16 vCPUs (AMD EPYC).", "HSE06 single point, out of memory, 2 runs (192 atoms, 2 k-points, spin-polarised, cell with vacuum): 31 to 38 s each on 16 vCPUs (AMD EPYC).", "HSE06 single point (64 atoms, 6 k-points, spin-polarised, cell with vacuum): 61 min on 16 vCPUs (AMD EPYC).", "Together these used 224 vCPU-hours.", "These runs were for 4 cuts of its faces together."]}}